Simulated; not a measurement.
{"material": "amorphous Nd₀.₇Al₀.₃O₁.₅ on GaN", "family": "amorphous insulators on GaN and silicon carbide", "design": {"channel": "GaN", "host": "Nd", "guest": "Al", "share": 0.3, "nitrogen": 0}, "what": "one periodic stack of amorphous Nd₀.₇Al₀.₃O₁.₅ and GaN(0001), with two interfaces", "formula": "Al12Ga120Nd28H18N120O69", "method": "Quenched from the melt with the learned potential PET-MAD, and partly relaxed in r²SCAN (our DFT code) with the channel's inner planes held. The barriers use this stack's line-up, HSE06 edges for the channel, and dielectric-dependent PBE0 edges for the vibrating glass. The channel is two mirrored halves, whose backs are capped with hydrogen and face each other across a gap.", "check_against_measurements": {"summary": "Barriers for holes were compared with 18 photoemission values from three groups, mostly of simple oxides on GaN. A change of insulator within one group's values was 0.63 eV off, against 1.03 eV for predicting no change, but among the metal oxides alone it was hardly better than predicting no change. Barriers for electrons failed the same check (1.6 eV off, no better than no change), and oxynitrides, the interface's own dipole and the other properties are unchecked.", "properties": {"barrier for holes": {"bar": "missed, with an error in a change of 0.63 eV, where 0.5 was allowed and predicting no change gives 1.03", "least_change_taken_as_resolved": "0.65 eV"}}, "failed": {"barrier for electrons": "an error in a change of 1.63 eV, against a bar of 0.50 and 1.60 for predicting no change"}}, "known_limit": "Against 12 measured cases on GaN and SiC, ten of this method's conduction edges were within about 0.8 eV, as often high as low. MgO's was about 3 eV too low, and that of an oxide of Al and Ti 1.5 eV too high. So a change in the barrier for electrons between insulators was no better than predicting none. Where our DFT code holds a lanthanide's 4f shell in the core, it uses pslibrary's PAW files with an added f projector. That projector was set by agreement with VASP, so a repeat in VASP isn't wholly independent.", "caveats": ["The learned potential treated Nd as La. DFT has Nd with its 4f shell in the core, so the edges leave out any 4f levels.", "By our own rule, a cell is partly crystallised if its cations' strongest Bragg peak is over half a perfect crystal's. Glassy ones have 0.15 to 0.4 of it, and some lie between.", "The hybrid's gaps of these glasses can miss those of real films by about 2 eV either way. Silica's is 9.9 eV against a measured 8.9 (Afanas'ev and Stesmans, 2000), and MgO's barriers on GaN are 2.3 eV for holes and 0.1 for electrons, against a measured 1.2 and 2.8 (Supardan and colleagues, 2019)."], "quench_ps": 13.8, "partly_crystallised": false, "strongest_bragg_peak_of_the_cations": 0.215, "barriers_ev": {"electrons": 1.313, "holes": 1.254}, "r2scan_gap_at_one_k_point_ev": 1.895, "largest_force_left_ev_angstrom": 0.065, "structure_from_learned_potential": {"lattice_angstrom": [[9.567, 5.524, 0.0], [-9.567, 5.524, 0.0], [0.0, 0.0, 46.645]], "sites_fractional": [["Ga", 0.9916, 0.4897, 0.603], ["Ga", 0.1636, 0.8276, 0.6024], ["Ga", 0.9974, 0.9985, 0.6035], ["Ga", 0.1719, 0.3348, 0.6014], ["Ga", 0.3274, 0.6594, 0.6026], ["Ga", 0.3296, 0.1646, 0.5923], ["Ga", 0.5039, 0.4993, 0.6032], ["Ga", 0.6588, 0.8334, 0.6028], ["Ga", 0.4974, 0.0111, 0.6019], ["Ga", 0.6659, 0.3352, 0.5911], ["Ga", 0.8335, 0.6691, 0.6029], ["Ga", 0.8267, 0.1644, 0.6016], ["N", 0.1592, 0.6584, 0.5886], ["N", 0.3273, 0.9965, 0.5866], ["N", 0.1625, 0.1639, 0.587], ["N", 0.3381, 0.5001, 0.5876], ["N", 0.4919, 0.8372, 0.5891], ["N", 0.4968, 0.3313, 0.5855], ["N", 0.6662, 0.6684, 0.5886], ["N", 0.8303, 0.9984, 0.5887], ["N", 0.6641, 0.167, 0.5856], ["N", 0.8325, 0.5027, 0.5869], ["N", 0.0009, 0.8348, 0.5882], ["N", 0.9997, 0.3286, 0.5883], ["Ga", 0.1661, 0.6654, 0.5466], ["Ga", 0.3325, 0.9969, 0.5447], ["Ga", 0.163, 0.166, 0.5448], ["Ga", 0.3342, 0.5006, 0.5461], ["Ga", 0.4988, 0.8331, 0.5468], ["Ga", 0.4992, 0.3352, 0.5432], ["Ga", 0.6671, 0.6675, 0.5467], ["Ga", 0.8328, 0.9991, 0.5466], ["Ga", 0.6666, 0.164, 0.5441], ["Ga", 0.8369, 0.504, 0.5448], ["Ga", 0.0005, 0.8341, 0.5466], ["Ga", 0.0, 0.333, 0.5464], ["N", 0.0, 0.5, 0.5321], ["N", 0.1667, 0.8333, 0.5321], ["N", 0.0, 0.0, 0.5321], ["N", 0.1667, 0.3333, 0.5321], ["N", 0.3333, 0.6667, 0.5321], ["N", 0.3333, 0.1667, 0.5321], ["N", 0.5, 0.5, 0.5321], ["N", 0.6667, 0.8333, 0.5321], ["N", 0.5, 0.0, 0.5321], ["N", 0.6667, 0.3333, 0.5321], ["N", 0.8333, 0.6667, 0.5321], ["N", 0.8333, 0.1667, 0.5321], ["Ga", 0.0, 0.5, 0.4902], ["Ga", 0.1667, 0.8333, 0.4902], ["Ga", 0.0, 0.0, 0.4902], ["Ga", 0.1667, 0.3333, 0.4902], ["Ga", 0.3333, 0.6667, 0.4902], ["Ga", 0.3333, 0.1667, 0.4902], ["Ga", 0.5, 0.5, 0.4902], ["Ga", 0.6667, 0.8333, 0.4902], ["Ga", 0.5, 0.0, 0.4902], ["Ga", 0.6667, 0.3333, 0.4902], ["Ga", 0.8333, 0.6667, 0.4902], ["Ga", 0.8333, 0.1667, 0.4902], ["N", 0.1667, 0.6667, 0.4764], ["N", 0.3333, 1.0, 0.4764], ["N", 0.1667, 0.1667, 0.4764], ["N", 0.3333, 0.5, 0.4764], ["N", 0.5, 0.8333, 0.4764], ["N", 0.5, 0.3333, 0.4764], ["N", 0.6667, 0.6667, 0.4764], ["N", 0.8333, 1.0, 0.4764], ["N", 0.6667, 0.1667, 0.4764], ["N", 0.8333, 0.5, 0.4764], ["N", 0.0, 0.8333, 0.4764], ["N", 1.0, 0.3333, 0.4764], ["Ga", 0.1667, 0.6667, 0.4345], ["Ga", 0.3333, 1.0, 0.4345], ["Ga", 0.1667, 0.1667, 0.4345], ["Ga", 0.3333, 0.5, 0.4345], ["Ga", 0.5, 0.8333, 0.4345], ["Ga", 0.5, 0.3333, 0.4345], ["Ga", 0.6667, 0.6667, 0.4345], ["Ga", 0.8333, 1.0, 0.4345], ["Ga", 0.6667, 0.1667, 0.4345], ["Ga", 0.8333, 0.5, 0.4345], ["Ga", 0.0, 0.8333, 0.4345], ["Ga", 1.0, 0.3333, 0.4345], ["N", 0.0, 0.5, 0.4208], ["N", 0.1667, 0.8333, 0.4208], ["N", 0.0, 0.0, 0.4208], ["N", 0.1667, 0.3333, 0.4208], ["N", 0.3333, 0.6667, 0.4208], ["N", 0.3333, 0.1667, 0.4208], ["N", 0.5, 0.5, 0.4208], ["N", 0.6667, 0.8333, 0.4208], ["N", 0.5, 0.0, 0.4208], ["N", 0.6667, 0.3333, 0.4208], ["N", 0.8333, 0.6667, 0.4208], ["N", 0.8333, 0.1667, 0.4208], ["Ga", 0.0, 0.5, 0.3788], ["Ga", 0.1667, 0.8333, 0.3788], ["Ga", 0.0, 0.0, 0.3788], ["Ga", 0.1667, 0.3333, 0.3788], ["Ga", 0.3333, 0.6667, 0.3788], ["Ga", 0.3333, 0.1667, 0.3788], ["Ga", 0.5, 0.5, 0.3788], ["Ga", 0.6667, 0.8333, 0.3788], ["Ga", 0.5, 0.0, 0.3788], ["Ga", 0.6667, 0.3333, 0.3788], ["Ga", 0.8333, 0.6667, 0.3788], ["Ga", 0.8333, 0.1667, 0.3788], ["N", 0.1667, 0.6667, 0.3651], ["N", 0.3333, 1.0, 0.3651], ["N", 0.1667, 0.1667, 0.3651], ["N", 0.3333, 0.5, 0.3651], ["N", 0.5, 0.8333, 0.3651], ["N", 0.5, 0.3333, 0.3651], ["N", 0.6667, 0.6667, 0.3651], ["N", 0.8333, 1.0, 0.3651], ["N", 0.6667, 0.1667, 0.3651], ["N", 0.8333, 0.5, 0.3651], ["N", 0.0, 0.8333, 0.3651], ["N", 1.0, 0.3333, 0.3651], ["H", 0.3333, 1.0, 0.3432], ["H", 0.1667, 0.1667, 0.3432], ["H", 0.3333, 0.5, 0.3432], ["H", 0.5, 0.8333, 0.3432], ["H", 0.6667, 0.6667, 0.3432], ["H", 0.6667, 0.1667, 0.3432], ["H", 0.8333, 0.5, 0.3432], ["H", 0.0, 0.8333, 0.3432], ["H", 1.0, 0.3333, 0.3432], ["Ga", 0.9958, 0.4932, 0.0029], ["Ga", 0.1575, 0.8186, 0.0008], ["Ga", 0.9979, 0.9952, 0.9989], ["Ga", 0.1643, 0.3305, 0.999], ["Ga", 0.3331, 0.664, 0.9981], ["Ga", 0.3335, 0.1644, 0.9997], ["Ga", 0.5004, 0.4986, 0.9995], ["Ga", 0.6641, 0.832, 0.9982], ["Ga", 0.4931, 0.9988, 0.0012], ["Ga", 0.6654, 0.3306, 0.003], ["Ga", 0.8272, 0.6564, 0.9991], ["Ga", 0.8286, 0.1618, 0.001], ["N", 0.166, 0.6581, 0.0144], ["N", 0.3232, 0.993, 0.0139], ["N", 0.1655, 0.1632, 0.0125], ["N", 0.3328, 0.4975, 0.0125], ["N", 0.4977, 0.8323, 0.0128], ["N", 0.4985, 0.3306, 0.0139], ["N", 0.6648, 0.6662, 0.0131], ["N", 0.8318, 0.9966, 0.0129], ["N", 0.6629, 0.1632, 0.0146], ["N", 0.83, 0.4958, 0.0152], ["N", 0.9927, 0.826, 0.013], ["N", 0.9976, 0.3262, 0.0144], ["Ga", 0.1676, 0.666, 0.056], ["Ga", 0.3317, 0.9992, 0.0557], ["Ga", 0.1664, 0.1662, 0.055], ["Ga", 0.3332, 0.5, 0.055], ["Ga", 0.4999, 0.8327, 0.0551], ["Ga", 0.4994, 0.3332, 0.056], ["Ga", 0.6667, 0.667, 0.0551], ["Ga", 0.8332, 0.999, 0.0552], ["Ga", 0.6665, 0.1661, 0.0564], ["Ga", 0.8331, 0.5004, 0.0566], ["Ga", 0.9988, 0.8325, 0.0552], ["Ga", 0.0002, 0.3321, 0.056], ["N", 0.0, 0.5, 0.0694], ["N", 0.1667, 0.8333, 0.0694], ["N", 0.0, 0.0, 0.0694], ["N", 0.1667, 0.3333, 0.0694], ["N", 0.3333, 0.6667, 0.0694], ["N", 0.3333, 0.1667, 0.0694], ["N", 0.5, 0.5, 0.0694], ["N", 0.6667, 0.8333, 0.0694], ["N", 0.5, 0.0, 0.0694], ["N", 0.6667, 0.3333, 0.0694], ["N", 0.8333, 0.6667, 0.0694], ["N", 0.8333, 0.1667, 0.0694], ["Ga", 0.0, 0.5, 0.1114], ["Ga", 0.1667, 0.8333, 0.1114], ["Ga", 0.0, 0.0, 0.1114], ["Ga", 0.1667, 0.3333, 0.1114], ["Ga", 0.3333, 0.6667, 0.1114], ["Ga", 0.3333, 0.1667, 0.1114], ["Ga", 0.5, 0.5, 0.1114], ["Ga", 0.6667, 0.8333, 0.1114], ["Ga", 0.5, 0.0, 0.1114], ["Ga", 0.6667, 0.3333, 0.1114], ["Ga", 0.8333, 0.6667, 0.1114], ["Ga", 0.8333, 0.1667, 0.1114], ["N", 0.1667, 0.6667, 0.1251], ["N", 0.3333, 1.0, 0.1251], ["N", 0.1667, 0.1667, 0.1251], ["N", 0.3333, 0.5, 0.1251], ["N", 0.5, 0.8333, 0.1251], ["N", 0.5, 0.3333, 0.1251], ["N", 0.6667, 0.6667, 0.1251], ["N", 0.8333, 1.0, 0.1251], ["N", 0.6667, 0.1667, 0.1251], ["N", 0.8333, 0.5, 0.1251], ["N", 0.0, 0.8333, 0.1251], ["N", 1.0, 0.3333, 0.1251], ["Ga", 0.1667, 0.6667, 0.167], ["Ga", 0.3333, 1.0, 0.167], ["Ga", 0.1667, 0.1667, 0.167], ["Ga", 0.3333, 0.5, 0.167], ["Ga", 0.5, 0.8333, 0.167], ["Ga", 0.5, 0.3333, 0.167], ["Ga", 0.6667, 0.6667, 0.167], ["Ga", 0.8333, 1.0, 0.167], ["Ga", 0.6667, 0.1667, 0.167], ["Ga", 0.8333, 0.5, 0.167], ["Ga", 0.0, 0.8333, 0.167], ["Ga", 1.0, 0.3333, 0.167], ["N", 0.0, 0.5, 0.1808], ["N", 0.1667, 0.8333, 0.1808], ["N", 0.0, 0.0, 0.1808], ["N", 0.1667, 0.3333, 0.1808], ["N", 0.3333, 0.6667, 0.1808], ["N", 0.3333, 0.1667, 0.1808], ["N", 0.5, 0.5, 0.1808], ["N", 0.6667, 0.8333, 0.1808], ["N", 0.5, 0.0, 0.1808], ["N", 0.6667, 0.3333, 0.1808], ["N", 0.8333, 0.6667, 0.1808], ["N", 0.8333, 0.1667, 0.1808], ["Ga", 0.0, 0.5, 0.2227], ["Ga", 0.1667, 0.8333, 0.2227], ["Ga", 0.0, 0.0, 0.2227], ["Ga", 0.1667, 0.3333, 0.2227], ["Ga", 0.3333, 0.6667, 0.2227], ["Ga", 0.3333, 0.1667, 0.2227], ["Ga", 0.5, 0.5, 0.2227], ["Ga", 0.6667, 0.8333, 0.2227], ["Ga", 0.5, 0.0, 0.2227], ["Ga", 0.6667, 0.3333, 0.2227], ["Ga", 0.8333, 0.6667, 0.2227], ["Ga", 0.8333, 0.1667, 0.2227], ["N", 0.1667, 0.6667, 0.2364], ["N", 0.3333, 1.0, 0.2364], ["N", 0.1667, 0.1667, 0.2364], ["N", 0.3333, 0.5, 0.2364], ["N", 0.5, 0.8333, 0.2364], ["N", 0.5, 0.3333, 0.2364], ["N", 0.6667, 0.6667, 0.2364], ["N", 0.8333, 1.0, 0.2364], ["N", 0.6667, 0.1667, 0.2364], ["N", 0.8333, 0.5, 0.2364], ["N", 0.0, 0.8333, 0.2364], ["N", 1.0, 0.3333, 0.2364], ["H", 0.3333, 1.0, 0.2583], ["H", 0.1667, 0.1667, 0.2583], ["H", 0.3333, 0.5, 0.2583], ["H", 0.5, 0.8333, 0.2583], ["H", 0.6667, 0.6667, 0.2583], ["H", 0.6667, 0.1667, 0.2583], ["H", 0.8333, 0.5, 0.2583], ["H", 0.0, 0.8333, 0.2583], ["H", 1.0, 0.3333, 0.2583], ["O", 0.6708, 0.3268, 0.9584], ["Nd", 0.2141, 0.0227, 0.6697], ["O", 0.5356, 0.0885, 0.9106], ["O", 0.6669, 0.869, 0.8009], ["O", 0.167, 0.1454, 0.907], ["O", 0.613, 0.3575, 0.7504], ["O", 0.13, 0.7774, 0.9623], ["Nd", 0.8992, 0.394, 0.8619], ["Al", 0.5478, 0.6853, 0.7933], ["O", 0.898, 0.8018, 0.7504], ["Nd", 0.6639, 0.3857, 0.8027], ["Nd", 0.9739, 0.2051, 0.7993], ["Nd", 0.0512, 0.0205, 0.8659], ["O", 0.666, 0.8425, 0.9583], ["O", 0.1083, 0.7887, 0.7912], ["O", 0.2826, 0.1793, 0.8471], ["O", 0.8871, 0.558, 0.7719], ["O", 0.6451, 0.6036, 0.803], ["O", 0.1532, 0.3722, 0.6999], ["O", 0.4957, 0.0662, 0.8244], ["O", 0.017, 0.8284, 0.8986], ["Al", 0.7451, 0.0917, 0.7123], ["O", 0.8355, 0.2669, 0.6968], ["Nd", 0.8788, 0.8046, 0.8008], ["O", 0.439, 0.472, 0.8503], ["O", 0.7796, 0.2625, 0.7942], ["O", 0.7918, 0.5041, 0.6999], ["Nd", 0.5009, 0.869, 0.9309], ["Nd", 0.4438, 0.851, 0.6634], ["O", 0.8437, 0.9884, 0.8977], ["Nd", 0.0115, 0.6353, 0.6708], ["O", 0.9636, 0.4669, 0.9641], ["Nd", 0.1354, 0.5893, 0.9314], ["O", 0.5135, 0.4861, 0.9602], ["O", 0.9025, 0.1801, 0.8449], ["O", 0.3236, 0.6397, 0.6418], ["O", 0.9997, 0.9893, 0.9585], ["Nd", 0.9795, 0.1711, 0.9292], ["Nd", 0.3158, 0.6006, 0.8614], ["Al", 0.4985, 0.7181, 0.7276], ["Al", 0.2237, 0.5135, 0.794], ["O", 0.1944, 0.8354, 0.6412], ["O", 0.7884, 0.17, 0.6394], ["O", 0.5791, 0.0723, 0.7007], ["O", 0.1948, 0.3231, 0.6397], ["O", 0.2098, 0.3642, 0.8119], ["O", 0.4081, 0.2832, 0.7969], ["Nd", 0.4721, 0.173, 0.8733], ["Nd", 0.7118, 0.6001, 0.7352], ["O", 0.0427, 0.0389, 0.8071], ["O", 0.8869, 0.3406, 0.912], ["Nd", 0.804, 0.8197, 0.6709], ["O", 0.5205, 0.4568, 0.6398], ["O", 0.6059, 0.6908, 0.7028], ["O", 0.2651, 0.8202, 0.9064], ["Nd", 0.6798, 0.5863, 0.8612], ["Nd", 0.0943, 0.7911, 0.7391], ["Al", 0.1849, 0.5116, 0.7224], ["Nd", 0.602, 0.0263, 0.7834], ["O", 0.3379, 0.6733, 0.9581], ["O", 0.0102, 0.0132, 0.6429], ["O", 0.4834, 0.0238, 0.9623], ["O", 0.223, 0.4684, 0.8999], ["Nd", 0.7038, 0.9497, 0.8585], ["O", 0.5083, 0.8759, 0.7391], ["O", 0.8135, 0.1716, 0.9611], ["Nd", 0.3368, 0.3728, 0.9266], ["O", 0.0282, 0.8484, 0.6934], ["O", 0.7963, 0.6143, 0.9602], ["O", 0.0819, 0.6053, 0.875], ["O", 0.3773, 0.0349, 0.7535], ["O", 0.1826, 0.8989, 0.8522], ["Nd", 0.384, 0.2564, 0.7447], ["O", 0.8771, 0.5871, 0.8291], ["O", 0.3549, 0.2359, 0.6974], ["O", 0.5212, 0.3152, 0.9171], ["Al", 0.0017, 0.6123, 0.8027], ["O", 0.1703, 0.4607, 0.7588], ["Nd", 0.8562, 0.3809, 0.741], ["O", 0.9425, 0.4519, 0.6408], ["Al", 0.4352, 0.9734, 0.7241], ["O", 0.2955, 0.8926, 0.7004], ["O", 0.6685, 0.3582, 0.8551], ["O", 0.4892, 0.0615, 0.6397], ["Al", 0.6468, 0.4747, 0.941], ["O", 0.3594, 0.1749, 0.9595], ["Al", 0.3381, 0.3316, 0.8267], ["Nd", 0.2734, 0.0142, 0.81], ["O", 0.0687, 0.5789, 0.7199], ["O", 0.8606, 0.6783, 0.6412], ["Al", 0.1308, 0.781, 0.8807], ["O", 0.8141, 0.8278, 0.849], ["O", 0.6344, 0.8308, 0.6415], ["O", 0.7846, 0.1299, 0.7485], ["O", 0.5188, 0.7701, 0.881], ["Al", 0.5128, 0.1778, 0.9421], ["Nd", 0.19, 0.9645, 0.9366], ["Nd", 0.3706, 0.4702, 0.6715], ["O", 0.345, 0.6398, 0.7075], ["Al", 0.8265, 0.3255, 0.9475], ["O", 0.5173, 0.6311, 0.7569], ["Nd", 0.6851, 0.278, 0.6653], ["Nd", 0.9873, 0.22, 0.6669], ["O", 0.3832, 0.6519, 0.8059], ["Nd", 0.8154, 0.7972, 0.9312], ["O", 0.1591, 0.3303, 0.9593], ["O", 0.0817, 0.5146, 0.8116], ["O", 0.8204, 0.0136, 0.6932], ["O", 0.6814, 0.581, 0.9092]]}, "structure_after_r2scan": {"lattice_angstrom": [[9.567, 5.524, 0.0], [-9.567, 5.524, 0.0], [0.0, 0.0, 46.645]], "sites_fractional": [["Ga", 0.9894, 0.4902, 0.6032], ["Ga", 0.1679, 0.8298, 0.6046], ["Ga", 0.0014, 0.9998, 0.605], ["Ga", 0.1728, 0.3373, 0.6021], ["Ga", 0.3293, 0.6613, 0.603], ["Ga", 0.3318, 0.1665, 0.5939], ["Ga", 0.5055, 0.502, 0.6037], ["Ga", 0.6587, 0.8348, 0.604], ["Ga", 0.5027, 0.0124, 0.6022], ["Ga", 0.6692, 0.3376, 0.5926], ["Ga", 0.8353, 0.6713, 0.6035], ["Ga", 0.8353, 0.1661, 0.6026], ["N", 0.1601, 0.6601, 0.5896], ["N", 0.331, 0.9986, 0.5877], ["N", 0.1645, 0.1658, 0.5878], ["N", 0.3392, 0.502, 0.5878], ["N", 0.4937, 0.838, 0.5891], ["N", 0.4994, 0.3331, 0.5863], ["N", 0.6681, 0.6713, 0.589], ["N", 0.8333, 0.9977, 0.5894], ["N", 0.671, 0.1704, 0.5868], ["N", 0.8335, 0.506, 0.5866], ["N", 0.0057, 0.8372, 0.5892], ["N", 0.0023, 0.3322, 0.5882], ["Ga", 0.1659, 0.6657, 0.5472], ["Ga", 0.3324, 0.9971, 0.5454], ["Ga", 0.1632, 0.1661, 0.5455], ["Ga", 0.3343, 0.5008, 0.5464], ["Ga", 0.4992, 0.8331, 0.5469], ["Ga", 0.4995, 0.3353, 0.544], ["Ga", 0.6674, 0.6681, 0.5471], ["Ga", 0.8332, 0.9987, 0.5472], ["Ga", 0.6675, 0.1648, 0.5449], ["Ga", 0.8366, 0.5042, 0.5449], ["Ga", 0.0013, 0.8346, 0.5473], ["Ga", 0.0004, 0.3335, 0.5465], ["N", 0.0, 0.5, 0.5321], ["N", 0.1667, 0.8333, 0.5321], ["N", 0.0, 0.0, 0.5321], ["N", 0.1667, 0.3333, 0.5321], ["N", 0.3333, 0.6667, 0.5321], ["N", 0.3333, 0.1667, 0.5321], ["N", 0.5, 0.5, 0.5321], ["N", 0.6667, 0.8333, 0.5321], ["N", 0.5, 0.0, 0.5321], ["N", 0.6667, 0.3333, 0.5321], ["N", 0.8333, 0.6667, 0.5321], ["N", 0.8333, 0.1667, 0.5321], ["Ga", 0.0, 0.5, 0.4902], ["Ga", 0.1667, 0.8333, 0.4902], ["Ga", 0.0, 0.0, 0.4902], ["Ga", 0.1667, 0.3333, 0.4902], ["Ga", 0.3333, 0.6667, 0.4902], ["Ga", 0.3333, 0.1667, 0.4902], ["Ga", 0.5, 0.5, 0.4902], ["Ga", 0.6667, 0.8333, 0.4902], ["Ga", 0.5, 0.0, 0.4902], ["Ga", 0.6667, 0.3333, 0.4902], ["Ga", 0.8333, 0.6667, 0.4902], ["Ga", 0.8333, 0.1667, 0.4902], ["N", 0.1667, 0.6667, 0.4764], ["N", 0.3333, 1.0, 0.4764], ["N", 0.1667, 0.1667, 0.4764], ["N", 0.3333, 0.5, 0.4764], ["N", 0.5, 0.8333, 0.4764], ["N", 0.5, 0.3333, 0.4764], ["N", 0.6667, 0.6667, 0.4764], ["N", 0.8333, 1.0, 0.4764], ["N", 0.6667, 0.1667, 0.4764], ["N", 0.8333, 0.5, 0.4764], ["N", 0.0, 0.8333, 0.4764], ["N", 1.0, 0.3333, 0.4764], ["Ga", 0.1667, 0.6667, 0.4345], ["Ga", 0.3333, 1.0, 0.4345], ["Ga", 0.1667, 0.1667, 0.4345], ["Ga", 0.3333, 0.5, 0.4345], ["Ga", 0.5, 0.8333, 0.4345], ["Ga", 0.5, 0.3333, 0.4345], ["Ga", 0.6667, 0.6667, 0.4345], ["Ga", 0.8333, 1.0, 0.4345], ["Ga", 0.6667, 0.1667, 0.4345], ["Ga", 0.8333, 0.5, 0.4345], ["Ga", 0.0, 0.8333, 0.4345], ["Ga", 1.0, 0.3333, 0.4345], ["N", 0.0, 0.5, 0.4208], ["N", 0.1667, 0.8333, 0.4208], ["N", 0.0, 0.0, 0.4208], ["N", 0.1667, 0.3333, 0.4208], ["N", 0.3333, 0.6667, 0.4208], ["N", 0.3333, 0.1667, 0.4208], ["N", 0.5, 0.5, 0.4208], ["N", 0.6667, 0.8333, 0.4208], ["N", 0.5, 0.0, 0.4208], ["N", 0.6667, 0.3333, 0.4208], ["N", 0.8333, 0.6667, 0.4208], ["N", 0.8333, 0.1667, 0.4208], ["Ga", 0.0, 0.5, 0.3788], ["Ga", 0.1667, 0.8333, 0.3788], ["Ga", 0.0, 0.0, 0.3788], ["Ga", 0.1667, 0.3333, 0.3788], ["Ga", 0.3333, 0.6667, 0.3788], ["Ga", 0.3333, 0.1667, 0.3788], ["Ga", 0.5, 0.5, 0.3788], ["Ga", 0.6667, 0.8333, 0.3788], ["Ga", 0.5, 0.0, 0.3788], ["Ga", 0.6667, 0.3333, 0.3788], ["Ga", 0.8333, 0.6667, 0.3788], ["Ga", 0.8333, 0.1667, 0.3788], ["N", 0.1667, 0.6667, 0.3651], ["N", 0.3333, 1.0, 0.3651], ["N", 0.1667, 0.1667, 0.3651], ["N", 0.3333, 0.5, 0.3651], ["N", 0.5, 0.8333, 0.3651], ["N", 0.5, 0.3333, 0.3651], ["N", 0.6667, 0.6667, 0.3651], ["N", 0.8333, 1.0, 0.3651], ["N", 0.6667, 0.1667, 0.3651], ["N", 0.8333, 0.5, 0.3651], ["N", 0.0, 0.8333, 0.3651], ["N", 1.0, 0.3333, 0.3651], ["H", 0.3333, 1.0, 0.3432], ["H", 0.1667, 0.1667, 0.3432], ["H", 0.3333, 0.5, 0.3432], ["H", 0.5, 0.8333, 0.3432], ["H", 0.6667, 0.6667, 0.3432], ["H", 0.6667, 0.1667, 0.3432], ["H", 0.8333, 0.5, 0.3432], ["H", 0.0, 0.8333, 0.3432], ["H", 1.0, 0.3333, 0.3432], ["Ga", 0.0003, 0.4981, 0.0024], ["Ga", 0.1605, 0.8225, 0.0006], ["Ga", 0.0003, 0.9979, 0.9986], ["Ga", 0.168, 0.334, 0.9985], ["Ga", 0.3365, 0.669, 0.9979], ["Ga", 0.3371, 0.1672, 0.9993], ["Ga", 0.5027, 0.5014, 0.9992], ["Ga", 0.6665, 0.8349, 0.9971], ["Ga", 0.4971, 0.002, 0.0007], ["Ga", 0.6691, 0.3341, 0.002], ["Ga", 0.8302, 0.661, 0.9986], ["Ga", 0.8325, 0.1661, 0.0007], ["N", 0.1692, 0.662, 0.0145], ["N", 0.3272, 0.9964, 0.0138], ["N", 0.1687, 0.166, 0.0123], ["N", 0.3355, 0.5011, 0.0124], ["N", 0.5018, 0.836, 0.0127], ["N", 0.5021, 0.3334, 0.0137], ["N", 0.667, 0.6693, 0.0128], ["N", 0.8341, 0.9996, 0.0126], ["N", 0.6667, 0.1673, 0.0144], ["N", 0.8331, 0.4994, 0.0147], ["N", 0.9951, 0.8294, 0.0132], ["N", 0.0015, 0.3305, 0.0142], ["Ga", 0.1679, 0.6664, 0.0558], ["Ga", 0.3322, 0.9996, 0.0554], ["Ga", 0.1668, 0.1666, 0.0547], ["Ga", 0.3335, 0.5004, 0.0547], ["Ga", 0.5005, 0.8332, 0.0548], ["Ga", 0.4999, 0.3335, 0.0556], ["Ga", 0.6669, 0.6676, 0.0547], ["Ga", 0.8332, 0.9992, 0.0548], ["Ga", 0.6668, 0.1666, 0.056], ["Ga", 0.8333, 0.5007, 0.0562], ["Ga", 0.9988, 0.8328, 0.0551], ["Ga", 0.0007, 0.3327, 0.0557], ["N", 0.0, 0.5, 0.0694], ["N", 0.1667, 0.8333, 0.0694], ["N", 0.0, 0.0, 0.0694], ["N", 0.1667, 0.3333, 0.0694], ["N", 0.3333, 0.6667, 0.0694], ["N", 0.3333, 0.1667, 0.0694], ["N", 0.5, 0.5, 0.0694], ["N", 0.6667, 0.8333, 0.0694], ["N", 0.5, 0.0, 0.0694], ["N", 0.6667, 0.3333, 0.0694], ["N", 0.8333, 0.6667, 0.0694], ["N", 0.8333, 0.1667, 0.0694], ["Ga", 0.0, 0.5, 0.1114], ["Ga", 0.1667, 0.8333, 0.1114], ["Ga", 0.0, 0.0, 0.1114], ["Ga", 0.1667, 0.3333, 0.1114], ["Ga", 0.3333, 0.6667, 0.1114], ["Ga", 0.3333, 0.1667, 0.1114], ["Ga", 0.5, 0.5, 0.1114], ["Ga", 0.6667, 0.8333, 0.1114], ["Ga", 0.5, 0.0, 0.1114], ["Ga", 0.6667, 0.3333, 0.1114], ["Ga", 0.8333, 0.6667, 0.1114], ["Ga", 0.8333, 0.1667, 0.1114], ["N", 0.1667, 0.6667, 0.1251], ["N", 0.3333, 1.0, 0.1251], ["N", 0.1667, 0.1667, 0.1251], ["N", 0.3333, 0.5, 0.1251], ["N", 0.5, 0.8333, 0.1251], ["N", 0.5, 0.3333, 0.1251], ["N", 0.6667, 0.6667, 0.1251], ["N", 0.8333, 1.0, 0.1251], ["N", 0.6667, 0.1667, 0.1251], ["N", 0.8333, 0.5, 0.1251], ["N", 0.0, 0.8333, 0.1251], ["N", 1.0, 0.3333, 0.1251], ["Ga", 0.1667, 0.6667, 0.167], ["Ga", 0.3333, 1.0, 0.167], ["Ga", 0.1667, 0.1667, 0.167], ["Ga", 0.3333, 0.5, 0.167], ["Ga", 0.5, 0.8333, 0.167], ["Ga", 0.5, 0.3333, 0.167], ["Ga", 0.6667, 0.6667, 0.167], ["Ga", 0.8333, 1.0, 0.167], ["Ga", 0.6667, 0.1667, 0.167], ["Ga", 0.8333, 0.5, 0.167], ["Ga", 0.0, 0.8333, 0.167], ["Ga", 1.0, 0.3333, 0.167], ["N", 0.0, 0.5, 0.1808], ["N", 0.1667, 0.8333, 0.1808], ["N", 0.0, 0.0, 0.1808], ["N", 0.1667, 0.3333, 0.1808], ["N", 0.3333, 0.6667, 0.1808], ["N", 0.3333, 0.1667, 0.1808], ["N", 0.5, 0.5, 0.1808], ["N", 0.6667, 0.8333, 0.1808], ["N", 0.5, 0.0, 0.1808], ["N", 0.6667, 0.3333, 0.1808], ["N", 0.8333, 0.6667, 0.1808], ["N", 0.8333, 0.1667, 0.1808], ["Ga", 0.0, 0.5, 0.2227], ["Ga", 0.1667, 0.8333, 0.2227], ["Ga", 0.0, 0.0, 0.2227], ["Ga", 0.1667, 0.3333, 0.2227], ["Ga", 0.3333, 0.6667, 0.2227], ["Ga", 0.3333, 0.1667, 0.2227], ["Ga", 0.5, 0.5, 0.2227], ["Ga", 0.6667, 0.8333, 0.2227], ["Ga", 0.5, 0.0, 0.2227], ["Ga", 0.6667, 0.3333, 0.2227], ["Ga", 0.8333, 0.6667, 0.2227], ["Ga", 0.8333, 0.1667, 0.2227], ["N", 0.1667, 0.6667, 0.2364], ["N", 0.3333, 1.0, 0.2364], ["N", 0.1667, 0.1667, 0.2364], ["N", 0.3333, 0.5, 0.2364], ["N", 0.5, 0.8333, 0.2364], ["N", 0.5, 0.3333, 0.2364], ["N", 0.6667, 0.6667, 0.2364], ["N", 0.8333, 1.0, 0.2364], ["N", 0.6667, 0.1667, 0.2364], ["N", 0.8333, 0.5, 0.2364], ["N", 0.0, 0.8333, 0.2364], ["N", 1.0, 0.3333, 0.2364], ["H", 0.3333, 1.0, 0.2583], ["H", 0.1667, 0.1667, 0.2583], ["H", 0.3333, 0.5, 0.2583], ["H", 0.5, 0.8333, 0.2583], ["H", 0.6667, 0.6667, 0.2583], ["H", 0.6667, 0.1667, 0.2583], ["H", 0.8333, 0.5, 0.2583], ["H", 0.0, 0.8333, 0.2583], ["H", 1.0, 0.3333, 0.2583], ["O", 0.6809, 0.3352, 0.958], ["Nd", 0.1948, 0.0012, 0.6756], ["O", 0.5434, 0.0964, 0.9104], ["O", 0.6838, 0.8824, 0.8037], ["O", 0.1716, 0.1555, 0.9079], ["O", 0.6428, 0.3779, 0.7521], ["O", 0.1332, 0.7852, 0.9625], ["Nd", 0.9177, 0.4086, 0.8619], ["Al", 0.5711, 0.6975, 0.7945], ["O", 0.9084, 0.8012, 0.754], ["Nd", 0.6886, 0.4017, 0.8031], ["Nd", 0.9888, 0.2157, 0.8022], ["Nd", 0.0656, 0.0264, 0.8671], ["O", 0.6696, 0.8473, 0.9573], ["O", 0.1271, 0.8047, 0.7931], ["O", 0.3024, 0.1914, 0.8488], ["O", 0.9222, 0.5679, 0.7716], ["O", 0.6677, 0.6171, 0.8059], ["O", 0.1666, 0.3821, 0.7006], ["O", 0.5111, 0.0799, 0.8257], ["O", 0.0287, 0.8384, 0.8993], ["Al", 0.7598, 0.086, 0.7144], ["O", 0.8505, 0.2582, 0.6982], ["Nd", 0.9009, 0.813, 0.8032], ["O", 0.4535, 0.4848, 0.8515], ["O", 0.7989, 0.2754, 0.7953], ["O", 0.7914, 0.4849, 0.6998], ["Nd", 0.5038, 0.877, 0.9297], ["Nd", 0.4301, 0.8569, 0.6644], ["O", 0.8569, 0.9966, 0.8981], ["Nd", 0.9913, 0.6225, 0.6724], ["O", 0.9764, 0.4784, 0.9635], ["Nd", 0.1488, 0.6009, 0.9308], ["O", 0.514, 0.4857, 0.9602], ["O", 0.9118, 0.1968, 0.8468], ["O", 0.3266, 0.6448, 0.6424], ["O", 0.0021, 0.9925, 0.9582], ["Nd", 0.9867, 0.1772, 0.9292], ["Nd", 0.335, 0.6164, 0.8617], ["Al", 0.5158, 0.7217, 0.729], ["Al", 0.2417, 0.5226, 0.7953], ["O", 0.2047, 0.8362, 0.6438], ["O", 0.8185, 0.1654, 0.6411], ["O", 0.5901, 0.0541, 0.7011], ["O", 0.1918, 0.3318, 0.6405], ["O", 0.2225, 0.3698, 0.8127], ["O", 0.4259, 0.2918, 0.7982], ["Nd", 0.4947, 0.1858, 0.8721], ["Nd", 0.7315, 0.6119, 0.7347], ["O", 0.0532, 0.0478, 0.8116], ["O", 0.9053, 0.3519, 0.9115], ["Nd", 0.796, 0.8206, 0.6698], ["O", 0.5191, 0.47, 0.6409], ["O", 0.6191, 0.6916, 0.7033], ["O", 0.2733, 0.8333, 0.9093], ["Nd", 0.6933, 0.5933, 0.8607], ["Nd", 0.0962, 0.7787, 0.7417], ["Al", 0.1954, 0.5195, 0.7232], ["Nd", 0.618, 0.0381, 0.7854], ["O", 0.3446, 0.6869, 0.9584], ["O", 0.0169, 0.0132, 0.6451], ["O", 0.4966, 0.0324, 0.9621], ["O", 0.2559, 0.4978, 0.9021], ["Nd", 0.7241, 0.9576, 0.8578], ["O", 0.5235, 0.8749, 0.7431], ["O", 0.8276, 0.1843, 0.9611], ["Nd", 0.3423, 0.3746, 0.926], ["O", 0.0082, 0.8189, 0.6971], ["O", 0.7982, 0.6251, 0.9598], ["O", 0.1037, 0.6191, 0.8763], ["O", 0.4201, 0.0499, 0.757], ["O", 0.2014, 0.9155, 0.8541], ["Nd", 0.4136, 0.2523, 0.747], ["O", 0.896, 0.5981, 0.8288], ["O", 0.3242, 0.1939, 0.7029], ["O", 0.5293, 0.3241, 0.9168], ["Al", 0.0263, 0.6243, 0.8036], ["O", 0.1823, 0.478, 0.7601], ["Nd", 0.8607, 0.3802, 0.741], ["O", 0.9182, 0.446, 0.6399], ["Al", 0.4511, 0.9694, 0.7267], ["O", 0.3016, 0.8925, 0.7051], ["O", 0.6908, 0.3745, 0.8554], ["O", 0.5079, 0.0647, 0.6403], ["Al", 0.6511, 0.4851, 0.9402], ["O", 0.3647, 0.1755, 0.9591], ["Al", 0.3547, 0.3427, 0.8278], ["Nd", 0.29, 0.0296, 0.8122], ["O", 0.0732, 0.5783, 0.7188], ["O", 0.8618, 0.6865, 0.6419], ["Al", 0.1467, 0.7936, 0.8818], ["O", 0.8316, 0.8318, 0.8511], ["O", 0.6301, 0.8348, 0.6428], ["O", 0.7944, 0.1366, 0.7502], ["O", 0.5254, 0.8004, 0.8804], ["Al", 0.5214, 0.1849, 0.9414], ["Nd", 0.194, 0.9715, 0.9366], ["Nd", 0.3677, 0.4919, 0.6699], ["O", 0.3603, 0.6487, 0.709], ["Al", 0.8396, 0.3369, 0.9467], ["O", 0.5476, 0.6412, 0.758], ["Nd", 0.7079, 0.2652, 0.6652], ["Nd", 0.0037, 0.2097, 0.6709], ["O", 0.4041, 0.6565, 0.807], ["Nd", 0.8216, 0.8077, 0.9299], ["O", 0.1686, 0.3334, 0.9589], ["O", 0.1089, 0.5324, 0.8152], ["O", 0.8443, 0.0097, 0.6977], ["O", 0.6849, 0.5938, 0.9088]]}, "definitions": "The barrier for holes is the channel's valence edge less the insulator's, and that for electrons is the insulator's conduction edge less the channel's. By our own rule, the glass's valence edge passes over one filled level for every 20 anions, which in oxides usually puts it 0.2 to 0.7 eV under the highest, and with nitrogen can put it further. Its conduction edge passes over up to as many empty levels that are spread over fewer than ten atoms.", "run_times": ["r²SCAN and HSE06 on the channel's crystal in our DFT code (4 atoms): 11 s on 16 vCPUs (Intel Xeon).", "melt, quench and vibrations of the glass with PET-MAD, 6 runs (100 atoms): 1,075 to 3,062 s each on 4 vCPUs (AMD EPYC, Intel Xeon).", "r²SCAN relaxation of the glass in our DFT code, 6 runs (100 atoms): 158 to 390 s each on 16 vCPUs (AMD EPYC, Intel Xeon).", "levels of the glass in our DFT code, once with HSE06 and twice with dielectric-dependent PBE0, 6 runs (100 atoms): 225 to 413 s each on 16 vCPUs (AMD EPYC, Intel Xeon).", "melt and quench of the insulator on the channel with PET-MAD, 10 runs (277 atoms): 815 to 1,832 s each on 16 vCPUs (AMD EPYC, Intel Xeon).", "r²SCAN relaxation of the stack in our DFT code, 10 runs (367 atoms): 494 to 1,113 s each on 16 vCPUs (Intel Xeon)."]}